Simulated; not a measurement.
{"formula": "MgHgCd2S4", "space_group": "I-42m", "property": "point defect", "of": {"defect": "Hg on Cd's site"}, "method": {"name": "HSE06 supercell at one k-point, with the atoms held where r²SCAN+rVV10 left them after a search in PBEsol, and corrected for its size", "program": "VASP 6.6.1, with our DFT code for the band gap and the permittivities, and pydefect 0.10.1 for the correction", "known_error": "This sort of defect wasn't checked systematically, but donors' levels deeper than 0.1 eV were 0.3 eV from measured ones on average, and anion vacancies' 0.5 eV."}, "notes": ["Charges from +2 to −2 were calculated, in a supercell of 48 atoms whose images lie 10.9 Å apart. There, at one mean-value k-point, away from Γ, VASP relaxed 14 defect structures with PBEsol, and then, with r²SCAN+rVV10, the best at each charge that the defect held. A relaxation stops, often at its first step in the second functional, once it is predicted to gain under 4 meV more in the first or 8 meV in the second, and that gain is counted. One that runs out of steps may have up to 50 meV left. The size correction (after Kumagai and Oba) uses a static permittivity of 9.7 to 10.7 by axis.", "VASP then ran HSE06 on three of the defect's structures and on the perfect cell, with the atoms held. Those are the states that were stable in r²SCAN or might become so, and the hybrid hasn't tested any other charge. The valence-band top is the perfect cell's highest level, moved by r²SCAN's step from its k-point to the true top, and the gap of 2.2 eV is HSE06's by our DFT code. These values leave out spin–orbit coupling, which hardly changes the ground state's gap.", "An electron that might trap itself beside it wasn't sought. This Hg has no valence electron left to give once the defect's charge is 0, so at +2 the further holes are on the host's atoms, some of which may have formed a new bond. Only the nearest neighbours are listed, so longer bonds may be left out.", "The remaining notes are on the crystal's structure and ground state.", "The gap in r²SCAN+rVV10 is typically 20 to 30% too narrow, by our tests."], "caution": "Some of these results are doubtful; see the notes after them.", "values": {"host_band_gap_eV": 2.21, "stable_charges": [2, 0], "transition_levels": [{"charges": "+2/0", "above_valence_band_eV": 0.04, "below_conduction_band_eV": 2.18}]}, "structure": {"cell": {"a": 5.8, "c": 11.644}, "sites": [["Mg", "2a", 0, 0, 0], ["Hg", "2b", 0, 0, 0.5], ["Cd", "4d", 0, 0.5, 0.25], ["S", "8i", 0.2409, 0.2409, 0.1227]], "relaxed_in": "r²SCAN+rVV10", "starting_structure": "a calculated one from the Alexandria database"}, "ground_state": {"method": "r²SCAN+rVV10", "program": "our DFT code", "energy_above_hull_meV_per_atom": 29, "magnetic_order": "none"}, "notes_on_the_results": {"notes": ["As the Fermi level rises through the gap, the defect's charge goes from +2 to 0. (+2/0) lies 0.04 eV above the valence-band top and 2.18 eV below the conduction-band bottom. It takes more than one electron at once (negative U), and there the charge +1 lies 0.27 eV higher. No negative state was found to be stable in the gap.", "Counting from the valence-band top, the study from r²SCAN+rVV10's energies, in the same gap, has no level in the gap.", "At a charge of 0, it has 4 S at 2.55 Å, where Cd had 4 S at 2.53 Å. At a charge of +2, it has 4 S at 2.37 to 2.89 Å, where Cd had 4 S at 2.53 Å, and lies 1.0 Å off the site, and 2 S atoms have moved 1.0 Å off their sites.", "That near the valence-band top, and at so high a charge, (+2/0) may not lie in the gap at all, given the error of the correction for the cell's size."]}, "run_times": {"this_property": ["Our DFT code, r²SCAN single point, 2 runs (8 atoms): 6 s (75 k-points) and 14 s (200 k-points) on 4 vCPUs (Intel Xeon 6975P-C).", "Our DFT code, r²SCAN single point with band energies, 3 runs (8 atoms): from 8 s (75 k-points, bands at 3 k-points) to 12 s (75 k-points, bands at 49 k-points) on 4 vCPUs, summing to 30 s.", "Our DFT code, HSE06 single point (8 atoms, 75 k-points): 26 s on 16 vCPUs (AMD EPYC).", "Our DFT code, r²SCAN DFPT Γ-point phonons, permittivity and Born charges with their ground state (8 atoms, 75 k-points, further k-points of its own for the field's response): 33 s on 16 vCPUs (AMD EPYC).", "pydefect, finite-size charge corrections, 17 runs: 2 to 3 s each on 4 vCPUs, summing to 40 s.", "Its runs, timed or not, include those on the perfect crystal, and the semilocal search for the defect's structures."]}}